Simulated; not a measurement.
{"formula": "Rb2Mo(IO3)6", "space_group": "R-3", "property": "magnetic ground state among collinear orders", "method": {"name": "r²SCAN", "program": "dft", "known_error": "On insulators without a U in our tests, it told rightly whether a magnet has a net moment or is an antiferromagnet in 124 of 135, missed measured ordered moments by 0.4 μB on average, and gave an order to 9 of 22 that really have none. Its competing phases and elements may have used any of our builds. Put on one zero, their energies agreed within 0.13 meV per atom in nine of ten, but about one magnetic run in fifty ended in another state."}, "notes": ["The moments are spins alone, and a site's is that within a sphere whose radius is about 0.4 of its atom's shortest bond. That holds only a third to three quarters of a 4d or 5d ion's spin.", "The values with spin–orbit coupling rest on a further run, with no atom moved and the spins started along c. All the others leave it out."], "caution": "Some of these results are doubtful; see the notes after them.", "values": {"magnetic_order": "antiferromagnetic", "kind_of_order_is_decided_in_this_method": true, "net_moment_μB_per_formula_unit": 0.0, "site_moments_μB": {"Mo": [1.01, -1.01]}, "with_spin_orbit": {"sizes_of_spin_moments_μB": {"Mo": 1.01}}, "without_it_on_the_same_k_points": {"sizes_of_spin_moments_μB": {"Mo": 1.01}}, "list_of_orders": [{"order": "the ground state's order (spins opposed in all of the Mo–Mo pairs at 7.67 Å)", "energy_meV_per_magnetic_atom": -7.3}, {"order": "spins opposed in 2/3 of the Mo–Mo pairs at 7.67 Å", "energy_meV_per_magnetic_atom": -4.8}, {"order": "spins opposed in 1/3 of the Mo–Mo pairs at 7.67 Å", "energy_meV_per_magnetic_atom": -2.4}, {"order": "parallel spins", "energy_meV_per_magnetic_atom": 0}]}, "structure": {"cell": {"a": 11.508, "c": 11.505}, "sites": [["Rb", "6c", 0, 0, 0.3329], ["Mo", "3a", 0, 0, 0], ["I", "18f", 0.0182, 0.4063, 0.7772], ["O", "18f", 0.0467, 0.5739, 0.3599], ["O", "18f", 0.0663, 0.5413, 0.122], ["O", "18f", 0.074, 0.1612, 0.1048]], "relaxed_in": "r²SCAN", "starting_structure": "a measured one from the Crystallography Open Database"}, "ground_state": {"method": "r²SCAN", "program": "dft", "energy_above_hull_meV_per_atom": 57}, "notes_on_the_results": {"notes": ["By their coarse meshes of k-points, the list's energies can be several meV off.", "Spins are opposed in all of the Mo–Mo pairs at 7.67 Å and in none at 10.15 Å. The spins form alternating (001) layers, 3.8 Å apart. With its spins parallel, the net moment is 2.00 μB per formula unit, which counts the spin outside the spheres too.", "This is the lowest state found from five collinear starts. The list's distances and energies, per Mo, are from rougher runs with fewer k-points, on the structure relaxed from parallel spins. With the full k-points, and relaxed only where that promised a gain, this state lies 7.3 meV per Mo below parallel spins. Relaxing this order promised next to no gain, so its structure is the one to which the parallel start relaxed. The list leaves out the state without moments, which lies at +806.", "Other spin states of Mo were relaxed from the one that is given, of a net 2 μB per Mo, with any net moment held. They kept its symmetry, so another distortion could lower them. The state without spin polarisation lies 706 meV per Mo higher, and has no gap, so it may well need such a distortion.", "Without a U, the gap in r²SCAN of a compound with moments on an open d shell can be several times too narrow."]}}